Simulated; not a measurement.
{"step": "MoOBr2* → MoOBr* + Br*", "face": "Mo(111)", "about": "Part of a network of reactions for the thermal atomic layer deposition of Mo on itself. The slab was cut from the crystal at rev-vdW-DF2's lattice (a = 3.149 Å), and is 9.7 Å thick, with its lowest 50% of atoms held. In rev-vdW-DF2 its surface energy is 8% above that of the lowest face that was tried, (110). In rev-vdW-DF2's tests of this slab with Cl, CO and an adatom, a finer k-mesh than the energies' moved an energy of adsorption by up to 0.03 eV (1.5%), a wider cell (where the site was the same) by 0.010 eV (0.6%), and more held layers by 0.06 eV (3.7%), where the percentages are of those energies' mean size.", "method": "Plane-wave PAW DFT in our DFT code. rev-vdW-DF2 made the structures and vibrations, from starts that learned potentials proposed, and r²SCAN+rVV10, optB88-vdW and RPBE are single points on those structures. optB88-vdW is close kin to rev-vdW-DF2, so their agreement shows little, and RPBE has no dispersion, so it binds large fragments too weakly. A star marks what is adsorbed. Each fragment is alone in its cell on a clean face, where a film that grows is crowded and rough. Energies are electronic, with no zero-point energy unless they say so. The slab is Mo84, with its lowest 42 atoms held, in a cell of 1.20 nm² by 25 Å, with a dipole correction. Its k-mesh is 2×2 shifted for structures and 3×3 shifted for energies, which are extrapolated from a Gaussian smearing of 0.2 eV. Each energy had a search for lower electronic states. rev-vdW-DF2's also tested for a magnet, and the other methods have spin only where it found one. Wavenumbers are with the slab held still, so by the reduced mass the stretch of a bond to one of its atoms is too low, by up to about half where that atom is much the lighter. Reactants and products are each at their lowest found, and apart, from runs that aren't among those timed here. Atoms count as bonded within 1.22 times the sum of their covalent radii plus 0.1 Å, and hollows of different stacking aren't told apart.", "search": "The learned potential PET-MAD began 18 scans and 40 guesses with the bonds half made, and refined the lowest, which it also tried at 24 other places. Another learned potential climbed from 32 copies of the lowest tops. DFT tried 2 of the lowest paths, and a lower one may exist. Moves between sites and conformers are taken to be faster than the step. One calculator jumped between all these structures, which is the likely cause of any warning on its trajectory's energy.", "known_errors": ["Against 15 barriers of small molecules on Ru, Rh, Ir and NiAl, derived from measurements (three are those of functionals that match molecular beams, one of them RPBE), the mean absolute error was 0.41 eV (46% of the mean size) in rev-vdW-DF2, 0.50 (55%) in r²SCAN+rVV10, 0.35 (39%) in optB88-vdW and 0.16 (18%) in RPBE. On average rev-vdW-DF2 put the 7 from the gas 0.56 eV (77%) too low, the 5 splittings on the surface 0.29 eV (31%) too low and the 3 recombinations 0.28 eV (22%) too high. In rev-vdW-DF2, 29 differences between them of over 0.2 eV (0.87 on average) were 58% off, and 86% had the right sign. So rev-vdW-DF2 missed our pass mark (0.2 eV and 25%, with differences under 50% off and 85% right in sign). RPBE met it. Trends between faces are barely tested. No measured case had a halogen, a precursor or a large ligand, or was on Mo or a silicide.", "In all 26 whole reactions that were checked against tabulated enthalpies (of metal halides, carbonyls and RuO₄), all four methods put the way from the gaseous precursor to the film too far uphill, by a mean 1.6 to 1.9 eV a molecule (47% to 57% of the mean size). Their spread doesn't show this error, and how it's shared among the steps is unknown.", "A random 162 steps were searched again on PET-MAD alone, about three times as hard and from another seed. In rev-vdW-DF2 its top was over 0.1 eV lower (about 14% of a typical barrier) in 24, and that much higher in 11. Only 10 of the lower ones were converged saddles that lead to the products, and those were at most 0.5 eV lower.", "As a test of the program alone, VASP made r²SCAN+rVV10 single points on the same structures for 1099 steps of smaller fragments without spin. Its barriers differed from our DFT code's by a mean 0.004 eV (0.6% of their mean size), and by at most 0.03."], "outcome": "The top is a saddle that was converged on DFT's forces, with a negative curvature along its mode. DFT relaxations from its two sides gave the structures before and after it. Those could stop at 0.05 eV/Å, so either may be a shelf and no true minimum.", "top_above_the_reactants_eV": {"rev-vdW-DF2": 0.13, "r²SCAN+rVV10": 0.16, "optB88-vdW": 0.15, "RPBE": 0.12, "range": "0.04 eV, 29% of their mean size (0.03 eV without RPBE)"}, "reaction_energy_eV": {"rev-vdW-DF2": -0.28, "r²SCAN+rVV10": -0.33, "optB88-vdW": -0.29, "RPBE": -0.25, "range": "0.08 eV, 28% of their mean size (0.05 eV without RPBE)", "signs": "agree"}, "rates": {"about": "By transition-state theory, at kT/h over the highest in free energy of the top and the two sides, with no tunnelling, diffusion or count of equivalent paths. Where two fragments meet, a constant is per site, and is to be multiplied by both coverages. The adsorbate's atoms vibrate harmonically on a rigid slab, with imaginary modes and those under 50 cm⁻¹ raised to that, which understates the entropy of what is loosely bound.", "°C": [200, 300, 400], "forward": {"rev-vdW-DF2_zero_point_change_to_the_top_eV": -0.01, "rev-vdW-DF2_prefactor_over_the_top_at_300_°C_per_s": "3.6e+12", "log10_rate_constant_per_s": {"rev-vdW-DF2": [11.3, 11.6, 11.7], "r²SCAN+rVV10": [11.0, 11.3, 11.5], "optB88-vdW": [11.1, 11.4, 11.6], "RPBE": [11.4, 11.7, 11.8], "range": [0.4, 0.4, 0.3], "range_without_RPBE": [0.3, 0.3, 0.2]}}, "backward": {"rev-vdW-DF2_zero_point_change_to_the_top_eV": -0.01, "rev-vdW-DF2_prefactor_over_the_top_at_300_°C_per_s": "1.5e+12", "log10_rate_constant_per_s": {"rev-vdW-DF2": [7.8, 8.6, 9.1], "r²SCAN+rVV10": [7.0, 7.9, 8.6], "optB88-vdW": [7.6, 8.4, 9.0], "RPBE": [8.3, 8.9, 9.4], "range": [1.3, 1.0, 0.8], "range_without_RPBE": [0.8, 0.7, 0.5]}}}, "in_rev-vdW-DF2": {"apart": {"MoOBr2*": "Mo to 7 Mo; Br to 1 Mo (×2); O to 2 Mo", "MoOBr*": "Mo to 7 Mo; Br to 1 Mo; O to 2 Mo", "Br*": "Br to 3 Mo"}, "along_the_path": {"before": {"eV_against_the_top_on_the_structures_mesh": 0.0, "parting_Mo1–Br2_Å": 2.78, "bonded": "Mo to 7 Mo; Br to 2 Mo; Br to 1 Mo; O to 1 Mo"}, "top": {"eV_against_the_top_on_the_structures_mesh": 0.0, "parting_Mo1–Br2_Å": 2.89, "bonded": "Mo to 7 Mo; Br to 2 Mo; Br to 1 Mo; O to 1 Mo"}, "after": {"eV_against_the_top_on_the_structures_mesh": -0.1, "parting_Mo1–Br2_Å": 3.6, "bonded": "Mo to 7 Mo; Br to 3 Mo; Br to 1 Mo; O to 1 Mo"}}, "at_the_top": {"bonds_to_the_slab_Å": {"Mo1–Mo(s)": [2.55, 2.72, 2.73, 2.77, 3.09, 3.1, 3.12], "Br2–Mo(s)": [2.68, 2.69], "Br3–Mo(s)": [2.54], "O4–Mo(s)": [1.9]}, "own_bonds_Å": {"Mo1–Br2": 2.89, "Mo1–Br3": 2.77, "Mo1–O4": 1.95}, "bader_charge_e": -1.33, "bader_charges_e": {"Mo1": 0.67, "Br2": -0.52, "Br3": -0.5, "O4": -0.98}, "work_function_eV": {"clean": 4.27, "with_it": 4.68}, "d_band_centre_of_the_bonded_atoms_when_clean_eV": -0.17, "largest_move_of_a_slab_atom_Å": 0.18, "wavenumbers_cm-1": "21 51 73 95 111 129 147 161 171 192 401 612", "structure_Å": "Mo1 0.00 0.00 1.02; Br2 1.64 -2.22 1.89; Br3 -1.76 -1.41 2.63; O4 -0.60 1.64 1.88; Mo(s) -0.02 0.03 -1.52; Mo(s) 1.70 1.98 -0.69; Mo(s) -2.53 0.52 -0.70; Mo(s) 0.81 -2.45 -0.66; Mo(s) -1.77 -1.94 0.15; Mo(s) -0.86 2.45 0.18; Mo(s) 2.52 -0.43 0.10"}}, "doubts": ["Some of these results are doubtful; see the notes after them."], "notes_on_the_results": {"doubts": ["On a rigid slab the saddle has no imaginary mode, so its lowest one is left out of the rates."]}, "run_times": ["a search for a fragment's poses with the learned potential PET-MAD (88 atoms): 603 s on 16 vCPUs (Intel Xeon).", "a search for a step's saddles with the learned potential PET-MAD (88 atoms): 754 s on 16 vCPUs (AMD EPYC).", "rev-vdW-DF2 search for a saddle and its ends in our DFT code, with the learned potential PET-MAD choosing the steps, 2 runs (88 atoms): 483 to 907 s each on 16 vCPUs (AMD EPYC, Intel Xeon).", "rev-vdW-DF2 relaxation of a slab in our DFT code (84 atoms): 71 s on 16 vCPUs (Intel Xeon).", "rev-vdW-DF2 single point on a slab in our DFT code, with a search for lower electronic states, 3 runs (84 to 88 atoms): 55 to 929 s each on 16 vCPUs (AMD EPYC, Intel Xeon).", "r²SCAN+rVV10 single point on a slab in our DFT code, with a search for lower electronic states, 2 runs (84 to 88 atoms): 183 to 374 s each on 16 vCPUs (AMD EPYC, Intel Xeon).", "optB88-vdW single point on a slab in our DFT code, with a search for lower electronic states, 2 runs (84 to 88 atoms): 81 to 267 s each on 16 vCPUs (Intel Xeon).", "RPBE single point on a slab in our DFT code, with a search for lower electronic states, 2 runs (84 to 88 atoms): 137 to 168 s each on 16 vCPUs (Intel Xeon).", "searches for saddles and their ends with a learned potential, and not DFT (88 atoms): 26 s on one shared H100.", "rev-vdW-DF2 force constants of an adsorbate by finite differences in our DFT code (88 atoms): 385 s on 16 vCPUs (AMD EPYC)."]}